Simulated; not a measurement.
{"formula": "YRu4As12", "space_group": "Im-3", "property": "plasma frequency and Fermi velocity", "method": {"name": "r²SCAN", "program": "The DFT code and BoltzTraP2 26.3.1", "known_error": "In our tests on 28 metals, its plasma frequencies missed the measured ones by 13% in the median and were mostly too high, most of all in the magnets Fe and FeSn, at 1.7 and 2.6 times the measured."}, "notes": ["BoltzTraP2 interpolated the bands from 119 irreducible k-points. The sums over the Fermi surface are at 300 K, without spin–orbit coupling. The plasma frequency is Drude's, unscreened. All electrons are taken to have one mean free path λ, which isn't calculated. Correlations that make electrons heavier are left out."], "values": {"plasma_frequency_eV": 1.61, "rms_fermi_velocity_1e5_m_per_s": 1.92, "resistivity_times_mean_free_path_1e-16_ohm_m2": 43.0}, "structure": {"cell": {"a": 8.52}, "sites": [["Y", "2a", 0, 0, 0], ["Ru", "8c", 0.25, 0.25, 0.25], ["As", "24g", 0, 0.1486, 0.3488]], "relaxed_in": "r²SCAN", "starting_structure": "a calculated one from the Alexandria database"}, "ground_state": {"method": "r²SCAN", "program": "dft", "energy_above_hull_meV_per_atom": 47, "magnetic_order": "none"}, "notes_on_the_results": {"notes": ["On their own k-mesh, these sums have 0.49 states per eV and atom at the Fermi level."]}, "run_times": {"this_property": ["r²SCAN single point with band energies, 5 runs (17 atoms, 6×6×6 k-mesh): from 12 s (bands at 45 k-points) to 62 s (bands at 320 k-points) on 16 vCPUs (Intel Xeon), summing to 2.9 min.", "BoltzTraP2, band interpolation and Boltzmann transport, 3 runs (17 atoms, 6 bands): from 3 s (23 irreducible k-points) to 3 s (119 irreducible k-points) on 4 vCPUs (AMD EPYC), summing to 9 s.", "Together these used 47 vCPU-minutes."]}}